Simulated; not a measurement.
{"formula": "V2O3F3", "space_group": "Cm", "property": "refractive index and optical absorption", "method": {"name": "r²SCAN+U+rVV10 by independent particles, moved to HSE06's gap, without excitons, local fields, phonons or spin–orbit coupling", "program": "dft", "known_error": "We have no test on magnets, and in our tests on 54 other crystals with direct gaps over 1.2 eV, it missed the refractive index measured below the gap by 3% on average."}, "notes": ["The onsets share the error of HSE06's gap. In our tests on seven magnetic oxides of Ti or V, HSE06's gap was 0.9 to 2.2 eV wider than the measured one.", "The remaining notes are on the crystal's structure and ground state.", "r²SCAN+U+rVV10 can choose the wrong magnetic order, or give one to a crystal that really has none.", "A U can give moments to a compound with one d electron that really has none, as it does the metal SrVO₃, and VO₂, whose ions really pair."], "caution": "Some of these results are doubtful; see the notes after them.", "structure": {"cell": {"a": 4.739, "b": 8.485, "c": 4.72, "beta": 103.83}, "sites": [["V", "2a", 0, 0, 0], ["V", "2a", 0.4847, 0, 0.4322], ["O", "2a", 0.6998, 0, 0.2054], ["O", "4b", 0.1881, 0.1451, 0.1917], ["F", "2a", 0.1958, 0, 0.696], ["F", "4b", 0.2049, 0.3582, 0.7127]], "relaxed_in": "r²SCAN+U+rVV10 (U = 1 eV on V)", "starting_structure": "a calculated one from the Alexandria database"}, "values": {"refractive_index_at_long_wavelengths": 2.02, "electronic_permittivity": 4.09, "refractive_index_at_589_nm": 2.09, "refractive_index_at_589_nm_by_polarisation": {"along b": 1.96, "nearly perpendicular to the ab plane": 2.11, "at 5° from a": 2.19}, "birefringence_at_long_wavelengths": 0.192, "birefringence_at_589_nm": 0.23, "abbe_number": 19, "onset_of_direct_absorption_at_1_per_μm_eV": 3.05, "onset_above_band_gap_eV": 0.4, "onset_of_direct_absorption_at_10_per_μm_eV": 4.65, "direct_absorption_at_589_nm_per_μm": 0, "efficiency_of_an_ideal_solar_cell_0.5_μm_thick_by_direct_absorption_percent": 3.1}, "ground_state": {"method": "r²SCAN+U+rVV10", "program": "dft", "energy_above_hull_meV_per_atom": 77, "magnetic_order": "antiferromagnetic", "kind_of_order_is_decided_in_this_method": false}, "notes_on_the_results": {"notes": ["Every transition is moved up by 1.55 eV, which makes the least direct gap 2.95 eV, as in HSE06. The band gap in HSE06 is 2.65 eV, and without phonons nothing is absorbed between the two.", "The transition across r²SCAN+U+rVV10's least direct gap is forbidden or nearly so: its Kane energy 2|p|²/m is under 0.01 eV. No transition at that point up to 3.0 eV higher has a mean Kane energy of 1 eV.", "Some polarisation reaches 1 per μm at 3.03 eV, and at 4.98 eV all of them do, a spread of 1.96 eV. The first polarisation lies at 16° from c and the last along b, 90° apart. In between, the strongest absorption falls back to 0.85 per μm, at 4.04 eV.", "Up to 10 eV, the mean ε₂, smoothed by 0.1 eV, has peaks of 0.42 at 3.8 eV, 6.2 at 6.2 eV, 5.4 at 8.2 eV and 5.9 at 9.8 eV.", "Sunlight (AM1.5G) offers 4.5 mA/cm² above the band gap of 2.65 eV, of which a film 500 nm thick on a mirror, with no reflection at its front, absorbs 1.4 by direct transitions. With only the radiative loss of a perfect absorber with that gap, a film's efficiency would be 3.1%. With so indirect a gap a real film also absorbs with a phonon's help, as silicon does, and could be far more efficient. That is as uncertain as the absorption near the edge.", "The shift exceeds the gap that it corrects, so the strength of the absorption near the edge is uncertain. Where that absorption is strong, the index is uncertain too, even at long wavelengths. In a magnet one shift for all transitions is crude, and those within an ion's own shell, which colour many such crystals, are missing. Local fields would lower the index and the absorption most for light polarised perpendicular to its layers. In our tests on four layered semiconductors, that index less the one within the layers was 0.2 to 0.6 too high, so a large birefringence may be half the real one, and a small one many times too small or of the wrong sign.", "The remaining notes are on the crystal's structure and ground state.", "The crystal's relaxation began in space group P1 with 8 atoms in the primitive cell, and ended within 0.03 Å of the higher symmetry of space group Cm.", "Another structure of this formula, one from the Materials Project in space group P1, lies 65 meV per atom below the crystal.", "The magnetic order is undecided, since the lowest states are too close to rank with confidence."]}, "run_times": {"this_property": ["HSE06 single point with band energies (16 atoms, 40 k-points, bands at 7 k-points, spin-polarised): 43 s on 16 vCPUs (AMD EPYC).", "r²SCAN+U+rVV10 single point with independent-particle optics, 2 runs (16 atoms, 224 k-points, spin-polarised): 63 s (1 k-point for the optics, 41 empty bands) and 19 min (63 empty bands, k·p interpolation between the k-points) on 16 vCPUs (AMD EPYC).", "Together these used 5.6 vCPU-hours."]}}